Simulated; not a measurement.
{"formula": "CaSnF6", "space_group": "Fm-3m", "property": "electric field gradients and quadrupole couplings", "method": {"name": "r²SCAN", "program": "dft", "known_error": "In our tests on 74 crystals, 83 quadrupole couplings of various elements lay typically 10% from the measured ones, and within 25% four times in five, though small ones can be far off."}, "notes": ["The gradients are for atoms at rest. Vzz is the tensor's principal value of largest size.", "Spin–orbit coupling is left out, which can move the gradients at and beside Sn. In our tests it moved some heavy elements' by next to nothing, and Bi's in Bi₂Se₃ by over half.", "The remaining notes are on the crystal's structure and ground state.", "The gap of a halide in r²SCAN is typically 25 to 35% too narrow, by our tests."], "values": {"sites": {"Ca": {"Vzz_1e21_V_per_m2": 0.0}, "Sn": {"Vzz_1e21_V_per_m2": 0.0}, "F": {"Vzz_1e21_V_per_m2": 12.1, "asymmetry": 0.0, "Vzz_axis": "along ⟨100⟩ (towards a neighbouring Sn)"}}}, "structure": {"cell": {"a": 8.427}, "sites": [["Ca", "4a", 0, 0, 0], ["Sn", "4b", 0.5, 0.5, 0.5], ["F", "24e", 0.2664, 0, 0]], "relaxed_in": "r²SCAN", "starting_structure": "a calculated one from the Materials Project"}, "ground_state": {"method": "r²SCAN", "program": "dft", "energy_above_hull_meV_per_atom": 0, "magnetic_order": "none"}, "notes_on_the_results": {"notes": ["By Löwdin's projections, F's p orbital along the axis of Vzz holds 1.77 electrons, and the two across it 1.94 each on average. These counts move charge from anions to cations, so they compare only between sites with like neighbours, and to about 0.03 electron. So small an imbalance says little about the gradient."]}, "run_times": {"this_property": ["r²SCAN single point with electric field gradients (8 atoms, 7×7×7 k-mesh): 2 s on 4 vCPUs (AMD EPYC).", "r²SCAN single point (8 atoms, 7×7×7 k-mesh): 5 s on 4 vCPUs (Intel Xeon).", "Together these used 28 vCPU-seconds."]}}